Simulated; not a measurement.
{"material": "amorphous Ge₃₁Sb₂₂Se₄₇", "nominal_atomic_percent": {"Ge": 31.0, "Sb": 22.0, "Se": 47.0}, "how_its_cells_were_made": "A learned potential (a NEP) cooled 6 melts of about 100 atoms (starting temperature 1200 K) at 0.7 K/ps, under 0.3 GPa, and another, PET-MAD, annealed them. VASP, in r²SCAN+rVV10 without spin, then relaxed each glass's atoms and volume at 0 K. The melts were cooled under a load, which was chosen to bring six trial glasses near their measured densities. So fast a quench leaves more disorder than a real glass has, and the composition may really crystallise or unmix.", "cell": "Number 6 of 6. One cell's values scatter about the glass's.", "atoms_in_the_cell": {"Ge": 31, "Sb": 22, "Se": 47}, "structure": {"method": "A learned potential's quench, last relaxed in r²SCAN+rVV10 by our DFT code.", "cubic_cell_side_angstrom": 14.123, "positions_angstrom": {"Ge": [[7.98, 12.61, 8.85], [10.74, 6.76, 13.94], [4.29, 3.86, 1.61], [8.87, 12.25, 13.26], [9.5, 0.07, 7.78], [2.5, 8.22, 8.56], [9.45, 10.79, 1.05], [9.21, 6.33, 8.68], [3.76, 6.08, 8.2], [0.96, 9.17, 3.62], [0.95, 1.99, 8.66], [13.64, 1.61, 12.65], [14.01, 10.28, 6.53], [0.78, 11.47, 12.36], [5.14, 4.4, 4.88], [7.28, 12.69, 3.09], [6.71, 13.38, 5.45], [3.02, 13.18, 7.09], [2.24, 11.05, 6.19], [6.2, 5.61, 13.05], [5.87, 6.51, 6.95], [3.79, 3.14, 13.41], [6.6, 12.18, 12.23], [11.7, 2.36, 10.16], [5.04, 13.28, 13.77], [7.63, 7.03, 11.47], [0.46, 2.12, 3.28], [2.5, 5.34, 12.99], [3.57, 12.88, 9.58], [3.1, 10.0, 10.22], [11.26, 4.3, 2.27]], "Sb": [[0.15, 7.71, 7.27], [12.1, 10.28, 0.76], [0.69, 5.76, 1.29], [10.2, 9.47, 7.35], [11.11, 3.18, 5.94], [4.33, 9.15, 13.65], [10.74, 12.27, 11.34], [0.59, 12.72, 1.61], [13.59, 6.05, 10.54], [11.36, 0.54, 1.87], [2.82, 0.62, 13.08], [3.23, 2.89, 5.99], [12.5, 10.05, 12.02], [9.6, 5.75, 6.05], [8.1, 7.22, 3.36], [5.38, 7.05, 4.39], [7.38, 9.01, 1.15], [5.08, 2.47, 8.24], [6.01, 10.35, 3.29], [6.7, 0.53, 1.29], [12.87, 6.05, 3.56], [12.27, 11.4, 8.15]], "Se": [[13.04, 2.79, 1.31], [11.4, 7.95, 1.8], [1.21, 11.76, 9.84], [5.29, 6.0, 1.15], [4.06, 11.49, 0.86], [9.59, 2.04, 9.11], [9.42, 8.26, 12.76], [1.22, 4.28, 11.15], [10.85, 7.95, 9.36], [9.56, 4.88, 0.68], [2.35, 4.47, 2.96], [6.83, 4.26, 6.69], [4.68, 4.49, 9.74], [2.24, 0.62, 1.57], [3.03, 1.2, 9.89], [13.46, 3.87, 5.1], [12.76, 5.89, 13.04], [12.76, 13.51, 13.96], [11.37, 2.55, 12.45], [8.07, 1.1, 6.16], [4.42, 14.05, 5.23], [5.88, 2.92, 3.16], [13.24, 13.84, 3.58], [11.31, 7.69, 5.71], [1.44, 7.31, 5.02], [6.71, 11.64, 7.1], [3.84, 9.47, 6.95], [9.02, 10.8, 9.94], [6.05, 3.23, 12.66], [11.36, 13.34, 6.61], [13.37, 0.65, 10.14], [2.46, 11.03, 3.78], [7.94, 9.35, 4.85], [2.02, 4.87, 7.12], [13.04, 10.2, 4.31], [6.67, 13.8, 10.44], [12.28, 4.38, 9.02], [1.31, 8.37, 1.41], [9.67, 12.27, 3.0], [8.84, 0.44, 13.95], [5.92, 9.95, 11.7], [1.94, 9.2, 12.33], [9.95, 2.78, 3.6], [1.02, 0.32, 6.78], [4.29, 6.68, 11.86], [8.82, 5.04, 10.63], [7.27, 7.81, 8.38]]}}, "density": {"method": "The volume that VASP's r²SCAN+rVV10 gave after the learned potential's quench.", "known_error": "It was about 4% under the measured density in 32 chalcogenide glasses and films.", "g_per_cm3": 5.09}, "thermal_conductivity": {"method": "Calculated by the harmonic theory of Allen and Feldman, in r²SCAN+rVV10 without spin, by our plane-wave PAW DFT code. That relaxed the cell's atoms again at its volume, to 0.003 eV/Å, and found its force constants by perturbation theory, at 300 eV and Γ. They were interpolated to 4×4×4 wavevectors, with the long-ranged forces of the Born charges. A mode's diffusivity sums its couplings to the others by the heat flux, and we gave that sum's delta function a Gaussian's standard deviation of 0.39 meV, which is four spacings of the lower half of the modes. The modes have Bose–Einstein statistics, and the structure is frozen at every temperature. Anharmonicity, the long free paths of sound waves, any electrons' heat and a film's interfaces are left out.", "known_error": "It usually reads low, and it failed its check on changes. For about 35 chalcogenide glasses and films at room temperature, it gave a median of about 0.75 of the measured value, and 0.6 to 1.15 for eight in ten. Most bulk selenides read about 0.7, as did Ge₂Sb₂Te₅, the best-measured film, while one laboratory's films and two Te-rich glasses mostly read high. It followed the changes among bulk Ge–Ga–Se glasses, but among like tellurides it did worse than assuming none. Other temperatures are unchecked, and many such glasses soften or crystallise below 600 K.", "at_300_k_w_per_m_k": 0.175, "along_x_y_and_z_at_300_k_w_per_m_k": [0.168, 0.162, 0.194], "by_temperature_w_per_m_k": {"100 K": 0.159, "150 K": 0.168, "200 K": 0.172, "250 K": 0.174, "300 K": 0.175, "400 K": 0.176, "500 K": 0.176, "600 K": 0.176}}, "dielectric_response": {"method": "Perturbation theory in r²SCAN+rVV10 by our DFT code, on one shifted k-point, with the ions' part from the harmonic modes at Γ. One soft mode can dominate that part in a cell.", "known_error": "These weren't checked against measurements, and defect levels in a quenched cell's gap can inflate them. In 99 chalcogenide cells the electronic constant was a median 6% above that of a method in VASP, and the static one 9%. In this cell, the program warned that the k-points may be too few for this response.", "electronic_dielectric_constant": 12.6, "static_dielectric_constant": 23.6, "mean_born_charges_e": {"Ge": 1.81, "Sb": 1.84, "Se": -2.05}}, "run_times": ["r²SCAN+rVV10 relaxation, perturbation theory with a field and Allen–Feldman sums in our DFT code (100 atoms): 983 s on 16 vCPUs (AMD EPYC)."]}